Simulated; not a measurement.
{"formula": "Mn2CoAu", "space_group": "P4/mmm", "property": "electric field gradients and quadrupole couplings", "method": {"name": "r²SCAN", "program": "dft", "known_error": "These runs use the DFT code's usual PAW data, as the ground state did."}, "notes": ["The gradients are for atoms at rest. Vzz is the tensor's principal value of largest size. A coupling is the size of eQVzz/h, for the isotope's tabulated quadrupole moment Q (Stone, IAEA, INDC(NDS)-0833, 2021).", "Spin–orbit coupling is left out, which can move the gradients at and beside Au. In our tests it moved some heavy elements' by next to nothing, and Bi's in Bi₂Se₃ by over half.", "The gradients are those of the magnetic state, whose order, uneven filling of the orbitals or slight distortion can give a site a gradient or an asymmetry that the structure's symmetry forbids. Where it makes a site's atoms differ, the largest is given. An NQR line leaves out the hyperfine field of that order, which would split it.", "The remaining notes are on the crystal's structure and ground state.", "r²SCAN puts the magnetic metals Cr, Fe and Co too low in energy beside many of their compounds, so one that has been made can seem unstable, most of all where that element is among its competing phases.", "r²SCAN can give a metal moments that are too large, or that the real one lacks, and can choose the wrong order.", "r²SCAN's large moments on Mn made several metals' volumes over 5% too large in our tests."], "caution": "Some of these results are doubtful; see the notes after them.", "values": {"sites": {"Mn": {"Vzz_1e21_V_per_m2": 1.19, "asymmetry": 0.0, "isotope": "55Mn", "quadrupole_coupling_size_MHz": 9.5, "highest_NQR_line_MHz": 2.85}, "Co": {"Vzz_1e21_V_per_m2": 2.81, "asymmetry": 0.0, "isotope": "59Co", "quadrupole_coupling_size_MHz": 28.5, "highest_NQR_line_MHz": 6.11}, "Au": {"Vzz_1e21_V_per_m2": -21.7, "asymmetry": 0.0, "Vzz_axis": "along c (towards a neighbouring Co)", "isotope": "197Au", "quadrupole_coupling_size_MHz": 288, "highest_NQR_line_MHz": 144}}}, "structure": {"cell": {"a": 3.096, "c": 5.945}, "sites": [["Mn", "2g", 0, 0, 0.2254], ["Co", "1c", 0.5, 0.5, 0], ["Au", "1d", 0.5, 0.5, 0.5]], "relaxed_in": "r²SCAN", "starting_structure": "a calculated one from the Alexandria database"}, "ground_state": {"method": "r²SCAN", "program": "dft", "energy_above_hull_meV_per_atom": 14, "magnetic_order": "antiferromagnetic"}, "notes_on_the_results": {"notes": ["By Löwdin's projections in the DFT code, Au's d orbitals hold 9.68 electrons, and dxy + dx²−y² − (dxz + dyz)/2 − dz² is +0.03, with z along the axis of Vzz. These counts move charge from anions to cations, so they compare only between sites with like neighbours, and to about 0.03 electron. A positive imbalance makes Vzz more positive, but uneven p orbitals, which aren't counted, often outweigh it.", "The gradient at Au is less sure than the known error says. Those of linear gold(I) were 11 to 38% too small, and those of square-planar gold(III) up to 1.9 mm/s off, most of all where the measured one is near zero.", "At Mn and Co, a coarser mesh of k-points may change the gradient by up to a quarter, or by 0.04 × 10²¹ V/m² where it is small."]}, "run_times": {"this_property": ["r²SCAN single point with electric field gradients (8 atoms, 3,380 k-points, spin-polarised): 42 s on 16 vCPUs (Intel Xeon).", "r²SCAN single point with electric field gradients on a coarser k-mesh as a check (8 atoms, 1,734 k-points, spin-polarised): 3.4 min on 4 vCPUs (Intel Xeon).", "r²SCAN single point (8 atoms, 1,936 k-points, spin-polarised): 37 s on 16 vCPUs (AMD EPYC).", "Together these used 35 vCPU-minutes."]}}